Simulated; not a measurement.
{"formula": "ScTi4N6", "space_group": "Cmcm", "property": "orbital make-up of the electronic states", "method": {"name": "r²SCAN, with Löwdin's projections of the states", "program": "our DFT code", "known_error": "In our tests on 61 crystals, our DFT code and VASP agreed within 0.05 eV on a centre and 1 point on a share nine times in ten, but another choice of orbitals often changes a share by 10 to 60% of itself, and typically moves a centre by 0.1 eV, or by 0.3 for an early metal's d and 0.7 for a metal's p."}, "notes": ["Our DFT code projects the states on free atoms' orbitals, made orthogonal by Löwdin's method, and our own script averages over energy, so counts and shares are approximate.", "A shell's centre is the mean energy of the middle 80% of its filled states, over all its element's atoms, and its marks are the means around their 10% and 90% points. Its count includes its share of the bonds, so a formally empty shell has one too.", "What a shell has below the lowest energy that is counted, as in the 2s bands of N, O and F, is left out, so its count can be short.", "Energies are from the Fermi level, and states are counted down to −12 eV. A shell may have gaps between its marks, so its centre is a mean and needn't be a level. Weight in a distant band can pull a mark far out, and the centre too.", "Densities of states are of both spins, and are converged to about 5%, except beside narrow peaks and in dips. Those at the Fermi level are averaged over about 0.1 eV, so beside a steep edge they take in its tail.", "The rest of the states lies in shells that aren't named, such as most elements' outer s, or in no orbital, as between the atoms. Most metals' empty p shells aren't projected on, so their neighbours' counts and shares take in part of that weight.", "The d shell of Sc is wide enough to take in part of the neighbours' states, so its weight in the filled states and at the Fermi level can be too high."], "structure": {"cell": {"a": 2.95, "b": 9.86, "c": 15.242}, "sites": [["Sc", "4c", 0, 0.147, 0.25], ["Ti", "8f", 0, 0.109, 0.6373], ["Ti", "8f", 0, 0.3705, 0.55], ["N", "4a", 0, 0, 0], ["N", "4c", 0, 0.8091, 0.25], ["N", "8f", 0, 0.2685, 0.0832], ["N", "8f", 0, 0.465, 0.6605]], "relaxed_in": "r²SCAN", "starting_structure": "a calculated one from the Alexandria database"}, "values": {"filled_shells": {"Sc 3d": {"electrons_per_atom": 1.4, "centre_eV": -4.08, "lower_mark_eV": -5.8, "upper_mark_eV": -2.4}, "Ti 3d": {"electrons_per_atom": 2.2, "centre_eV": -4.51, "lower_mark_eV": -6.3, "upper_mark_eV": -1.8}, "N 2p": {"electrons_per_atom": 4.2, "centre_eV": -4.4, "lower_mark_eV": -6.3, "upper_mark_eV": -2.5}}, "states_at_the_fermi_level_per_eV_per_atom": 0.15, "mean_states_per_eV_per_atom_in_ranges_from_the_fermi_level": {"−1.5 to 0 eV": 0.062, "−0.3 to 0 eV": 0.11, "0 to 0.3 eV": 0.25, "0 to 1.5 eV": 0.53}, "shares_at_the_fermi_level_percent": {"Ti 3d": 78, "N 2p": 16, "Sc 3d": 4, "the rest": 2}, "states_at_the_fermi_level_per_eV_per_atom_of_its_element": {"Sc 3d": 0.067, "Ti 3d": 0.33, "N 2p": 0.046}}, "ground_state": {"method": "r²SCAN", "program": "our DFT code", "energy_above_hull_meV_per_atom": 5, "magnetic_order": "none"}, "notes_on_the_results": {"notes": ["Within 1.5 eV of the Fermi level the density of states, per eV and atom and averaged over about 0.1 eV, is highest (1.00) at +1.45 eV. Within 1.5 eV of the Fermi level it is lowest (0.023) at −1.35 eV."]}, "run_times": {"this_property": ["Our DFT code, r²SCAN single point with density of states (22 atoms, 507 k-points, 2,645-point k-mesh for the density of states): 68 s on 16 vCPUs (AMD EPYC)."]}}